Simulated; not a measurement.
{"film": "amorphous Ga–Zn oxide (Ga:Zn = 1:2)", "defect": "one added H", "method": "Plane-wave PAW DFT in VASP 6.6.1, with the potentials In_d, Ga_d_GW, Zn, O and H, at 450 eV, in a periodic amorphous cell of about 72 metal atoms, made self-consistent at the one k-point (¼, ¼, ¼). Each run begins with a rough one in PBEsol, which in a charged cell gives a BRMIX warning, as it starts from neutral atoms. Every run is a single point at a structure that r²SCAN relaxed in our DFT code, in a cell that a learned potential had quenched. A defect's structure is a minimum from a search about one site. It needn't be the lowest there, nor its charge the stable one. The cell has one defect for about 100 O, and a uniform background cancels any charge. Its O are matched to the perfect film's by the least movement, which also names any vacant site, and a distance from the defect is from the nearest of that site and its H. r²SCAN and LAK are meta-GGAs, and HSE06 is a screened hybrid. A quadrupole coupling, as NMR sees it, is C_Q = eQV_zz/h, where V_zz is the largest principal value in size of the electric field gradient at the nucleus, with the atoms at rest and no spin. η is that tensor's asymmetry, from 0 to 1, and near 1 the sign of C_Q means little. Q is 2.85783 for ²H, −25.58 for ¹⁷O, 772 for ¹¹⁵In, 107 for ⁷¹Ga and 122 for ⁶⁷Zn, in mb (Pyykkö, Mol. Phys. 116, 1328, 2018), the last good to 8%. The cores are frozen, so their polarisation is left out. The atoms described are any H, any hydroxyl's O, the nearest metal to any H on metal and, where electrons are trapped, the nearby metal or pair of metals whose spheres gain most s electrons in r²SCAN. Beside an H, those must also match the metals that hold the electrons in our DFT code. If that leaves no O or no metal, the most changed one is added, which is that within 4 Å whose 1s level the defect moves most, up or down. In, Ga and Zn count as bonded to O within 2.65, 2.35 and 2.5 Å, and to H within 2.45, 2.2 and 2.25, and H to O within 1.3.", "film's_making": "The film is modelled by 7 cubic, periodic and stoichiometric cells of 156 atoms, with no surface and no hydrogen of their own. A learned potential cooled each from a melt, at 30 K/ps from 1,900 to 700 K, at no pressure. Most compositions were cooled more slowly, but those like this one then tend to crystallise. 1 more of this film's cells was dropped for beginning to crystallise. r²SCAN relaxed the cells to zero pressure, though a cube keeps a shear stress of about 1 GPa, and aged them: it put a vacancy (neutral, and +2) or a proton at each O, or a hydride beside each metal atom, relaxed, undid that and relaxed again, and kept any form that was over 0.04 eV lower with no O–O or metal–metal bond. A wider search can still find lower ones. A sputtered or ALD film isn't made so, and its structure may differ.", "known_errors": "Against PySCF's r²SCAN with all electrons in 11 small molecules, the gradients at In, Ga and Zn were on average 10 to 12% too small with the usual potentials, and 2 to 4% with semicore ones, which free the next s and p shells. With either they were about 4% too small at O, and 3% too large at H. In four cells of amorphous InGaZnO₄, semicore potentials raised In's by 10%, Ga's by 9% and Zn's by 4%. No value here is corrected for that. In five defects' cells with the usual potentials, a cutoff of 600 eV or four k-points moved an element's in r²SCAN by under 1% on average. No larger cell was tried, and no second code has repeated a film.", "lab_check": "Against seven measured couplings of Zn, Ga and O in crystalline oxides and hydroxides, r²SCAN's median miss was 20%, which misses our bar of 15%, LAK's 20% and HSE06's 18%. r²SCAN's were 20 to 26% too small at three Ga, 43% at the one Zn, and up to 17% too large at three O. With semicore potentials, which we tried afterwards, its median miss was 18%. We found none at In or H, or in a film.", "series": "Quadrupole couplings: added H atoms in amorphous Ga–Zn oxide (Ga:Zn = 1:2)", "cell": {"name": "cell 3, site 113", "atoms_with_no_defect": "Ga24 Zn48 O84", "side_Å": 12.61, "film's_density_g/cm³": 5.14}, "charge": "+1", "hydrogen_is": "a hydroxyl", "atoms_within_4_Å_of_the_defect_or_described_below,_by_their_numbers_in_this_cell,_xyz_in_Å": "H 156: 0.00 0.00 0.00; O 119: -0.44 0.70 0.53; O 144: 0.35 -1.61 -0.92; Zn 30: -2.22 -0.28 0.64; Zn 31: 0.43 0.34 2.35; Ga 18: -0.87 -0.89 -2.12; Zn 63: -0.89 2.20 -0.89; Zn 62: 1.95 -1.61 0.28; O 147: -0.50 0.95 -2.44; O 139: -2.41 -0.96 -1.12; O 149: 1.30 -1.45 2.14; O 83: -1.87 -1.33 2.21; O 132: 1.87 1.69 2.12; Zn 52: -0.36 -2.60 2.26; O 136: 3.56 -0.58 0.11; O 151: -0.16 3.59 0.39; Ga 13: 0.34 -3.53 -0.84; Zn 69: 3.33 1.20 0.88; Zn 66: 3.44 0.12 -1.66; O 99: 2.34 0.69 -3.08; Ga 23: 1.13 3.35 1.72; O 90: -0.61 -3.86 0.74; O 113: -3.77 0.97 0.88", "nuclei": [{"nucleus": "²H of atom 156", "is": "a hydroxyl's H", "neighbours_(and_how_many_O_each_metal_has)": "nearest O at 0.979 and 1.89 Å; its O has Zn at 2.04 Å (4 O), Zn at 2.05 Å (4 O), Zn at 2.12 Å (4 O)", "C_Q_MHz": {"r²SCAN": 0.25, "LAK": 0.249, "HSE06": 0.252}, "η": {"r²SCAN": 0.07, "LAK": 0.08, "HSE06": 0.07}}, {"nucleus": "¹⁷O of atom 119", "is": "a hydroxyl's O", "neighbours_(and_how_many_O_each_metal_has)": "Zn at 2.04 Å (4 O), Zn at 2.05 Å (4 O), Zn at 2.12 Å (4 O); H at 0.979 Å", "from_the_defect_Å": 0.98, "in_the_perfect_film": "Zn at 1.90 Å (4 O), Zn at 1.90 Å (4 O), Zn at 1.91 Å (4 O)", "moved_from_there_Å": 0.17, "in_the_perfect_film_in_r²SCAN": {"C_Q_MHz": 4.12, "η": 0.88}, "C_Q_MHz": {"r²SCAN": -5.19, "LAK": -5.58, "HSE06": -5.24}, "η": {"r²SCAN": 0.59, "LAK": 0.51, "HSE06": 0.59}}, {"nucleus": "⁶⁷Zn of atom 30", "is": "the most changed metal within 4 Å", "neighbours": "O at 1.89, 1.92, 2.01 and 2.04 Å; nearest metal Zn at 3.01 Å", "from_the_defect_Å": 2.33, "in_the_perfect_film": "O at 1.90, 1.91, 1.95 and 2.09 Å; nearest metal Zn at 2.95 Å", "moved_from_there_Å": 0.13, "in_the_perfect_film_in_r²SCAN": {"C_Q_MHz": 18.3, "η": 0.62}, "C_Q_MHz": {"r²SCAN": -20.4, "LAK": -20.7, "HSE06": -21.2}, "η": {"r²SCAN": 0.55, "LAK": 0.57, "HSE06": 0.53}}], "other_atoms_within_4_Å": {"columns": "the atom (and its neighbours), its distance from the defect in Å, C_Q in MHz in the perfect film in r²SCAN, the same here in r²SCAN, LAK and HSE06, and η here in r²SCAN", "rows": ["O 144 (Ga2Zn) 1.89 5.55 5.42 5.03 5.61 0.30", "Zn 31 (4 O) 2.42 -14.7 -14.3 -14.5 -14.8 0.89", "Ga 18 (4 O) 2.46 11.5 -12.4 -12.4 -13.1 0.43", "Zn 63 (4 O) 2.53 -25.5 23.8 24.3 24.1 0.52", "Zn 62 (4 O) 2.55 -16.3 15.5 15.7 15.8 0.93", "O 147 (Ga2Zn, was Ga2Zn2) 2.67 -2.68 4.81 4.52 4.99 0.28", "O 139 (GaZn2) 2.83 5.24 5.33 4.91 5.54 0.30", "O 149 (GaZn3) 2.89 -2.56 -2.30 -2.19 -2.42 0.03", "O 83 (Zn4) 3.18 -2.02 -2.33 -2.21 -2.38 0.55", "O 132 (GaZn3) 3.29 -2.72 -2.64 -2.55 -2.75 0.22", "Zn 52 (4 O) 3.46 -4.5 5.6 5.6 5.7 0.80", "O 136 (Zn4) 3.60 1.60 1.40 1.41 1.37 0.69", "O 151 (GaZn3) 3.61 -3.39 -3.57 -3.33 -3.70 0.99", "Ga 13 (4 O) 3.65 -18.5 -20.2 -20.3 -21.3 0.60", "Zn 69 (4 O) 3.65 20.5 19.7 19.9 20.0 0.79", "Zn 66 (4 O) 3.82 29.4 28.9 29.4 29.7 0.65", "O 99 (GaZn2) 3.93 -4.70 -4.20 -3.89 -4.37 0.84", "Ga 23 (4 O) 3.94 10.4 -7.3 -7.3 -7.8 0.98", "O 90 (Ga2Zn) 3.98 5.77 5.80 5.38 6.00 0.47", "O 113 (GaZn3) 4.00 -3.68 -3.45 -3.30 -3.59 0.05"]}, "run_times": ["r²SCAN ground state, with core levels and field gradients, in VASP, 2 runs (156 to 157 atoms): 485 to 560 s each on 16 vCPUs (AMD EPYC).", "LAK ground state, with core levels and field gradients, in VASP (157 atoms): 445 s on 16 vCPUs (AMD EPYC).", "HSE06 ground state, with core levels and field gradients, in VASP (157 atoms): 1,996 s on 16 vCPUs (Intel Xeon)."]}